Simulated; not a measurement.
{"formula": "Cs2Tl3NpO6", "space_group": "C2/m", "property": "electric field gradients and quadrupole couplings", "method": {"name": "r²SCAN", "program": "dft", "known_error": "In our tests on 74 crystals, 83 quadrupole couplings of various elements lay typically 10% from the measured ones, and within 25% four times in five, though small ones can be far off."}, "notes": ["The gradients are for atoms at rest. Vzz is the tensor's principal value of largest size. A coupling is the size of eQVzz/h, for the isotope's tabulated quadrupole moment Q (Stone, IAEA, INDC(NDS)-0833, 2021). A site's number counts its element's sites in the structure's order. The gradients are calculated with harder PAW data than usual, which can change the gradients at elements other than Np by about a tenth.", "Spin–orbit coupling is left out, which can move the gradients at and beside Tl and Np. In our tests it moved some heavy elements' by next to nothing, and Bi's in Bi₂Se₃ by over half.", "The remaining notes are on the crystal's structure and ground state.", "Where empty 5f levels set the gap, that in r²SCAN can be far narrower than a hybrid functional's, and we haven't tested it against measurement.", "With spin–orbit coupling a gap in r²SCAN is usually too narrow, so it needn't be nearer the real one than the gap without."], "caution": "Some of these results are doubtful; see the notes after them.", "values": {"sites": {"Cs": {"Vzz_1e21_V_per_m2": 9.46, "asymmetry": 0.11, "isotope": "133Cs", "quadrupole_coupling_size_MHz": 0.785, "highest_NQR_line_MHz": 0.168}, "Tl1": {"Vzz_1e21_V_per_m2": 15.7, "asymmetry": 0.91}, "Tl2": {"Vzz_1e21_V_per_m2": -25.9, "asymmetry": 0.83}, "Np": {"Vzz_1e21_V_per_m2": -35.2, "asymmetry": 0.23, "Vzz_axis": "at 84° to its shortest bond (to O)"}, "O1": {"Vzz_1e21_V_per_m2": -1.97, "asymmetry": 0.61, "isotope": "17O", "quadrupole_coupling_size_MHz": 1.22, "highest_NQR_line_MHz": 0.345}, "O2": {"Vzz_1e21_V_per_m2": 2.76, "asymmetry": 0.6, "isotope": "17O", "quadrupole_coupling_size_MHz": 1.71, "highest_NQR_line_MHz": 0.483}}}, "structure": {"cell": {"a": 6.971, "b": 12.911, "c": 6.358, "beta": 110.04}, "sites": [["Cs", "4g", 0, 0.1762, 0], ["Tl", "2c", 0, 0, 0.5], ["Tl", "4h", 0, 0.3619, 0.5], ["Np", "2b", 0, 0.5, 0], ["O", "4i", 0.3354, 0, 0.2382], ["O", "8j", 0.1823, 0.3935, 0.1806]], "relaxed_in": "r²SCAN", "starting_structure": "a calculated one from the Alexandria database"}, "ground_state": {"method": "r²SCAN", "program": "dft", "energy_above_hull_meV_per_atom": 65, "magnetic_order": "none"}, "notes_on_the_results": {"notes": ["Where the asymmetry is near 1, Vzz's sign and axis say little."]}, "run_times": {"this_property": ["r²SCAN single point with electric field gradients (12 atoms, 135 k-points, 800 eV cutoff): 2.3 min on 4 vCPUs (Intel Xeon)."]}}